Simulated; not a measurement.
{"formula": "Ba3FeRhO6", "space_group": "R-3c", "property": "magnetic ground state among collinear orders", "method": {"name": "r²SCAN+U (U = 2.5 eV on Fe)", "program": "dft", "known_error": "On oxides and halides with a U in our tests, it told rightly whether a magnet has a net moment or is an antiferromagnet in 158 of 184, missed measured ordered moments by 0.3 μB on average, and gave an order to 10 of 11 that really have none. Its competing phases and elements may have used any of our builds. Put on one zero, their energies agreed within 0.13 meV per atom in nine of ten, but about one magnetic run in fifty ended in another state."}, "notes": ["The moments are spins alone, and a site's is that within a sphere whose radius is about 0.4 of its atom's shortest bond.", "In our tests on oxides, the gap in r²SCAN with a U missed measured ones by 0.5 eV on average, and was about as often too wide as too narrow."], "caution": "Some of these results are doubtful; see the notes after them.", "structure": {"cell": {"a": 10.123, "c": 11.187}, "sites": [["Ba", "18e", 0.3691, 0, 0.25], ["Fe", "6a", 0, 0, 0.25], ["Rh", "6b", 0, 0, 0], ["O", "36f", 0.0187, 0.1611, 0.3774]], "relaxed_in": "r²SCAN+U (U = 2.5 eV on Fe)", "starting_structure": "a guess, made by putting other elements into another crystal's structure, and relaxing or resizing it with learned potentials"}, "values": {"magnetic_order": "antiferromagnetic", "kind_of_order_is_decided_in_this_method": true, "net_moment_μB_per_formula_unit": 0.0, "site_moments_μB": {"Fe": [3.97, -3.97], "O": [0.11, -0.11]}, "list_of_orders": [{"order": "the ground state's order (spins opposed in all of the Fe–Fe pairs at 5.59 Å, 1/3 at 6.13 Å and 2/3 at 6.93 Å)", "energy_meV_per_magnetic_atom": -0.9}, {"order": "spins opposed in half of the Fe–Fe pairs at 5.59 Å, half at 6.13 Å and 1/3 at 6.93 Å", "energy_meV_per_magnetic_atom": -0.8}, {"order": "spins opposed in none of the Fe–Fe pairs at 5.59 Å, 2/3 at 6.13 Å and 2/3 at 6.93 Å", "energy_meV_per_magnetic_atom": -0.8}, {"order": "spins opposed in all of the Fe–Fe pairs at 5.59 Å, all at 6.13 Å and none at 6.93 Å", "energy_meV_per_magnetic_atom": -0.2}, {"order": "parallel spins", "energy_meV_per_magnetic_atom": 0}]}, "ground_state": {"method": "r²SCAN+U", "program": "dft", "energy_above_hull_meV_per_atom": 0}, "notes_on_the_results": {"notes": ["By their coarse meshes of k-points, the list's energies can be several meV off.", "The lowest orders that were compared lie within 1 meV per magnetic atom of each other, so in this method the crystal would order only below about 10 K, if at all, unless other pairs of spins couple more strongly.", "Spins are opposed in all of the Fe–Fe pairs at 5.59 Å and in 1/3 at 6.13 Å. The spins form alternating (012) layers, 4.7 Å apart.", "This is the lowest state found from seven collinear starts. The list's distances and energies, per Fe, are from rougher runs with fewer k-points, on the structure relaxed from parallel spins. With the full k-points, and relaxed only where that promised a gain, this state lies 0.9 meV per Fe below parallel spins. Relaxing this order promised next to no gain, so its structure is the one to which the parallel start relaxed. The list leaves out further states, from −0.1 up."]}}